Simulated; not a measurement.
{"formula": "AgZnF5", "space_group": "P-1", "property": "relaxed structure and formation energy", "method": {"name": "r²SCAN", "program": "dft", "known_error": "On oxides and halides in our tests, it missed measured formation enthalpies by 0.07 eV per atom and volumes by 1% on average. Its competing phases and elements may have used one too. Put on one zero, their energies agreed within 0.13 meV per atom in nine of ten, but about one magnetic run in fifty ended in another state."}, "notes": ["The hull is built from a list of measured and predicted phases of these elements, in the same method. Most of those were relaxed by a learned potential and then loosely by DFT, which in a few left the potential's cell as it was.", "In our tests the cohesive energies of 22 transition metals missed by 0.4 eV per atom on average, and a compound carries its elements' errors in proportion.", "A label such as Ag1 counts that element's sites, in the structure's order.", "The formation energy is relative to fcc Ag, hcp Zn and F₂ molecules."], "caution": "Some of these results are doubtful; see the notes after them.", "values": {"formation_energy_eV_per_atom": -1.719, "energy_above_hull_meV_per_atom": 67, "cohesive_energy_eV_per_atom": 2.97, "band_gap_eV": 0.31, "gap_is_direct": false, "least_direct_gap_eV": 0.52, "density_g_per_cm3": 4.69, "volume_Å3_per_atom": 13.57, "magnetic_order": "none", "dimensions_of_bonding": 3, "is_polar": false, "nearest_neighbours_Å": {"Zn–F": 1.87, "Ag–F": 1.93}, "neighbours": {"Ag1 and Ag2": "6 F (4 at 1.93 to 2.01 and 2 at 2.47 to 2.50 Å)", "Zn": "6 F (5 at 1.87 to 2.01 and 1 at 2.26 Å) [ZnF₆ octahedron, uneven bonds, angles 72 to 111°]", "F1": "1 Zn at 1.87 Å and 2 Ag at 2.47 and 2.50 Å", "F2, F3 and F5": "1 Ag at 1.93 to 1.96 Å and 1 Zn at 1.97 to 2.01 Å (Ag–F–Zn 133 to 165°)", "F4": "2 Zn at 2.01 and 2.26 Å and 1 Ag at 2.01 Å"}, "shortest_distances_of_other_pairs_Å": {"Ag–Zn": 3.32, "Zn–Zn": 3.46}, "lowest_mixture_of_other_formulas": [{"formula": "Ag2ZnF8", "space_group": "P2_1/c", "share_of_atoms": 0.786, "formation_energy_eV_per_atom": -1.566, "structure_is_by_analogy": true}, {"formula": "ZnF2", "space_group": "P4_2/mnm", "share_of_atoms": 0.214, "formation_energy_eV_per_atom": -2.591, "structure_is_from": "the Materials Project"}], "energy_above_that_mixture_meV_per_atom": 67}, "structure": {"cell": {"a": 4.938, "b": 5.508, "c": 7.751, "alpha": 106.12, "beta": 96.92, "gamma": 106.18}, "sites": [["Ag", "1a", 0, 0, 0], ["Ag", "1g", 0, 0.5, 0.5], ["Zn", "2i", 0.4619, 0.2866, 0.7805], ["F", "2i", 0.1411, 0.9766, 0.7017], ["F", "2i", 0.2227, 0.5086, 0.7252], ["F", "2i", 0.307, 0.9038, 0.1156], ["F", "2i", 0.2788, 0.3635, 0.0364], ["F", "2i", 0.3525, 0.6646, 0.4246]], "relaxed_in": "r²SCAN", "before_relaxation": {"source": "a calculated one from the Materials Project", "space_group": "P-1", "cell": {"a": 5.505, "b": 5.536, "c": 8.001, "alpha": 105.97, "beta": 99.19, "gamma": 110.35}, "sites": [["Ag", "1a", 0, 0, 0], ["Ag", "1g", 0, 0.5, 0.5], ["Zn", "2i", 0.4852, 0.2389, 0.7535], ["F", "2i", 0.1808, 0.9314, 0.7508], ["F", "2i", 0.2224, 0.36, 0.6332], ["F", "2i", 0.2731, 0.9071, 0.1314], ["F", "2i", 0.3, 0.3881, 0.0605], ["F", "2i", 0.3271, 0.7325, 0.4353]]}}, "notes_on_the_results": {"notes": ["DFT reaches this structure both by itself and after a learned potential has taken the relaxation's first steps. No distortion of lower symmetry was looked for, except any that an order of spins or orbitals brings, so the crystal may be unstable against one.", "With a gap as narrow as this crystal's, r²SCAN can put the wrong valley lowest, as it does in Ge.", "The crystal's relaxation moved far from the starting structure.", "Through its 6 F, Ag1 shares edges with 2 Zn, and corners with 2 Ag (Ag–F–Ag 110°) and 4 Zn. Through its 6 F, Ag2 shares corners with 2 Ag (Ag–F–Ag 110°) and 6 Zn. Through its 6 F, Zn shares edges with 1 Ag and 1 Zn, and corners with 5 Ag.", "No lower state came from starting with parallel or opposed spins.", "The band gap is indirect, from the zone-boundary point k = (0, 0.5, −0.5) to a point near k = (0.44, −0.49, 0.27). The least direct gap lies at a point near k = (0.23, −0.49, 0.5). Here k is in the reciprocal axes of the conventional cell.", "In r²SCAN, a gap as narrow as this crystal's is often half the real one, or less."]}, "run_times": {"relaxation_and_ground_state": ["The learned potential PET-MAD, first guess at the structure, which DFT may not use (14 atoms): 9 s on 4 vCPUs (Intel Xeon).", "r²SCAN single point, 17 runs: from 7 s (14 atoms, 120 k-points, light settings) to 22 s (28 atoms, 60 k-points, spin-polarised, light settings) on 16 vCPUs (AMD EPYC), summing to 3.7 min.", "r²SCAN single point, 2 runs (14 atoms): 15 s (112 k-points, light settings) and 28 s (48 k-points, spin-polarised) on 4 vCPUs (AMD EPYC).", "r²SCAN relaxation, 3 runs (14 atoms): from 7 s (60 k-points, 2 steps) to 17 s (75 k-points, 11 steps) on 16 vCPUs (AMD EPYC), summing to 40 s.", "r²SCAN single point with band energies, 3 runs (14 atoms, 120 k-points): from 9 s (bands at 45 k-points) to 23 s (bands at 359 k-points) on 16 vCPUs (AMD EPYC), summing to 43 s.", "Together these used 85 vCPU-minutes."]}}